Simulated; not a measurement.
{"formula": "Ba2CaCuFe2F14", "space_group": "C2/c", "property": "refractive index and optical absorption", "method": {"name": "r²SCAN+U by independent particles, moved to HSE06's gap, without excitons, local fields, phonons or spin–orbit coupling", "program": "dft", "known_error": "We have no test on magnets, and in our tests on 54 other crystals with direct gaps over 1.2 eV, it missed the refractive index measured below the gap by 3% on average."}, "notes": ["The onsets share the error of HSE06's gap. In our tests on 44 magnetic insulators of 3d metals, HSE06 missed the measured gap, mostly an edge of absorption, by 0.7 eV on average, and was usually too wide.", "Coordinates of k are in the reciprocal axes of the conventional cell.", "The remaining notes are on the crystal's structure and ground state.", "r²SCAN+U can choose the wrong magnetic order, or give one to a crystal that really has none."], "caution": "Some of these results are doubtful; see the notes after them.", "structure": {"cell": {"a": 13.799, "b": 5.367, "c": 14.798, "beta": 91.51}, "sites": [["Ba", "8f", 0.1902, 0.4293, 0.1223], ["Ca", "4e", 0, 0.9173, 0.25], ["Cu", "4a", 0, 0, 0], ["Fe", "8f", 0.1202, 0.4722, 0.3761], ["F", "8f", 0.0095, 0.4279, 0.6551], ["F", "8f", 0.0513, 0.0649, 0.1157], ["F", "8f", 0.0838, 0.2892, 0.4835], ["F", "8f", 0.1225, 0.2008, 0.2907], ["F", "8f", 0.1369, 0.2348, 0.9547], ["F", "8f", 0.159, 0.302, 0.7774], ["F", "8f", 0.2465, 0.0905, 0.5953]], "relaxed_in": "r²SCAN+U (U = 2.5 eV on Fe)", "starting_structure": "a measured one from the Crystallography Open Database"}, "values": {"refractive_index_at_long_wavelengths": 1.5, "electronic_permittivity": 2.26, "refractive_index_at_589_nm": 1.51, "birefringence_at_long_wavelengths": 0.007, "birefringence_at_589_nm": 0.007, "abbe_number": 84, "onset_of_direct_absorption_at_1_per_μm_eV": 6.52, "onset_above_band_gap_eV": 1.83, "onset_of_direct_absorption_at_10_per_μm_eV": 6.6, "direct_absorption_at_589_nm_per_μm": 0, "efficiency_of_an_ideal_solar_cell_0.5_μm_thick_by_direct_absorption_percent": 0.0}, "ground_state": {"method": "r²SCAN+U", "program": "dft", "energy_above_hull_meV_per_atom": 0, "magnetic_order": "ferrimagnetic", "kind_of_order_is_decided_in_this_method": false}, "notes_on_the_results": {"notes": ["Every transition is moved up by 3.32 eV, which makes the least direct gap 5.18 eV, as in HSE06. The band gap in HSE06 is 4.69 eV, and without a phonon or the flip of a spin nothing is absorbed between the two.", "The transition across r²SCAN+U's least direct gap, at the zone-boundary point k = (1, 0, 0), is forbidden or nearly so: its Kane energy 2|p|²/m is under 0.01 eV. No transition at that point up to 3.0 eV higher has a mean Kane energy of 1 eV.", "Direct absorption that is under 1 per μm, but can still matter in a thick piece, begins at the least direct gap of 5.18 eV.", "Some polarisation reaches 1 per μm at 5.23 eV, but from 5.25 to 6.49 eV none does, and only at 6.61 eV do they all. The first polarisation lies along b and the last at 42° from a, 90° apart. In between, the strongest absorption falls back to 0.00 per μm, at 5.44 eV.", "Up to 12 eV, the mean ε₂, smoothed, has 6 peaks, of which the lowest in energy and the most prominent are 0.47 at 6.7 eV, 1.2 at 8.5 eV, 1.1 at 9.0 eV and 0.95 at 11.1 eV.", "The shift exceeds the gap that it corrects, so the strength of the absorption near the edge is uncertain. Where that absorption is strong, the index is uncertain too, even at long wavelengths. In a magnet one shift for all transitions is crude, and those within an ion's own shell, which colour many such crystals, are missing.", "A weaker band lies below the main absorption, and the onset at 1 per μm may be either's.", "The remaining notes are on the crystal's structure and ground state.", "The magnetic order is undecided, since the lowest states are too close to rank with confidence.", "The crystal has moments on Cu, which has no U, and in our tests on such compounds the gap in r²SCAN+U was typically a third of HSE06's."]}, "run_times": {"this_property": ["HSE06 single point with band energies (40 atoms, 15 k-points, bands at 5 k-points, spin-polarised): 1.7 min on 32 vCPUs (AMD EPYC).", "r²SCAN+U single point with independent-particle optics, 2 runs (40 atoms, 80 k-points, spin-polarised): 2.6 min (1 k-point for the optics, 107 empty bands) and 26 min (168 empty bands) on 16 vCPUs (AMD EPYC).", "Together these used 8.5 vCPU-hours."]}}